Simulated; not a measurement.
{"material": "amorphous SiO₂/largely crystalline HfO₂ with an oxide layer of 75% Zr and 25% La", "family": "dipole layers between amorphous silica and largely crystalline hafnia", "design": {"dopant": "La", "codopant": "Zr", "share": 75}, "added_cations_1e14_per_cm2": {"La": 1.81, "Zr": 5.44}, "method": "Learned potentials made this structure. NEP89 quenched the two films, and PET-MAD relaxed them, and then, with every mass set to 25 u, melted the middle of the stack at 5000 K, held it at 3200 K for 4.5 ps, cooled it to 1400 K in 9 ps and then to 100 K, and relaxed it. r²SCAN at 500 eV (PAW, Γ point, dipole correction) then relaxed it for up to 12 steps, towards 0.12 eV/Å. Atoms tagged 0 stayed where the potentials put them, and those tagged 2 moved as one body. The undoped stacks' and crystalline oxides' values were calculated beforehand in the DFT code, with the same PAW files. A threshold shift is the vacuum step of a blank, which is the same stack with a layer of HfO₂, less this stack's.", "check_against_measurements": "This method missed its check: for six elements, differences between mean shifts were 0.32 V off, where 0.25 was allowed and predicting no change gives 0.44. That supports a large change's direction, and not its size. The other quantities are unchecked. No measured shift was compared for Zr.", "limits": "There is no silicon channel, gate metal or fixed charge, and the layer was put at the interface by hand. The potentials have no explicit long-range electrostatics. PET-MAD's energies favour large dipoles more than r²SCAN's do, so it probably exaggerates differences between layers. The slab's free faces can set its gap. The melt's height is fixed by an assumed volume for each oxide, which the added thickness mostly repeats.", "note": "This is one small glass. Its step scatters from glass to glass by 0.6 to 1.2 V, depending on the layer, so only the mean of many is a prediction. A state's shares are as the DFT code divides it among the atoms, and another division would give other shares.", "zero_of_the_shifts": "The blank only adds HfO₂ to HfO₂, which should shift nothing, yet its vacuum step lies 0.26 ± 0.05 V from that of the stack with no layer, for an unknown cause. So the zero of these shifts is unsure by about that much, and those from the blank were mostly more negative than the measured ones. This layer's mean shift is negative from the blank and positive from the stack with no layer, so the calculation doesn't show which way it moves a threshold.", "threshold_shift_of_all_cells_V": {"mean": -0.254, "standard_error": 0.067, "cells": 128, "mean_from_the_stack_with_no_layer": 0.01}, "r2SCAN": {"vacuum_step_hafnia_less_silica_eV": -1.299, "slab_gap_eV": 4.217, "highest_filled_state_shares": {"Si": 0.0, "O": 0.95, "Hf": 0.03, "Zr": 0.02, "La": 0.0}, "lowest_empty_state_shares": {"Si": 0.0, "O": 0.4, "Hf": 0.53, "Zr": 0.04, "La": 0.03}, "threshold_shift_V": -0.306, "largest_force_left_eV_per_angstrom": 0.101, "dopants": {"La": {"effective_coordination_number": 4.08, "oxygen_bond_angstrom": 2.404, "share_of_its_oxygens_on_Si": 0.62, "share_of_its_oxygens_on_Hf": 0.25}, "Zr": {"effective_coordination_number": 4.99, "oxygen_bond_angstrom": 2.061, "share_of_its_oxygens_on_Si": 0.5, "share_of_its_oxygens_on_Hf": 0.5}}, "Si_O_Si_bridges": 39, "oxygens_on_one_Si": 18, "O_O_bonds": 0}, "structure_from_the_learned_potentials": {"cell_angstrom": [10.5, 10.5, 30.0], "elements": "Si Si O O Si O O Si O Si Si Si O O O O Si Si O O O O Si O O O O O Si O Si O O O O O Si O Si O Si O O O O O O O O O Si O Si Si Si Si O Si O O O O O Si Si O O O O O O Si O Hf O Hf O O O O O O O O O Hf O Hf Hf O O O O O O Hf Hf O Hf Hf O O O O O O Hf Hf O Hf Hf Hf O O Hf O Hf O O Hf O Hf O O Hf Hf O Hf O O O O O O Hf O O O O Hf O Hf O O O O O O Zr O Zr O La Zr Zr Zr O O O O O Zr O O La O O", "tags": "01100001000110100010110101011010010101101011100000010111000111101101010122212111112121121221121211112112222111212221222222221211222111221122111111111111111111111111111", "positions_angstrom": [[4.136, 7.156, 6.658], [6.093, 4.241, 15.514], [5.449, 0.696, 17.04], [8.192, 3.64, 8.976], [0.783, 10.255, 6.31], [3.46, 0.611, 9.342], [5.888, 6.121, 8.876], [3.878, 6.333, 11.897], [10.328, 5.417, 8.255], [1.398, 2.364, 6.803], [1.23, 7.497, 6.229], [2.553, 0.912, 13.684], [9.268, 2.735, 13.855], [1.045, 3.868, 6.379], [2.667, 2.824, 10.46], [9.166, 0.664, 9.175], [3.33, 0.616, 7.734], [4.938, 7.411, 9.273], [4.538, 7.396, 10.833], [4.761, 0.127, 7.195], [9.913, 4.87, 18.468], [8.556, 5.479, 10.852], [5.347, 4.935, 7.854], [6.878, 5.653, 15.396], [4.253, 4.158, 8.764], [3.116, 0.715, 12.098], [7.31, 9.97, 7.411], [1.057, 6.328, 10.32], [7.646, 6.946, 15.982], [4.71, 5.647, 6.539], [7.762, 2.658, 13.266], [0.608, 2.029, 8.184], [0.932, 1.259, 5.674], [1.012, 0.811, 10.468], [3.703, 7.352, 8.217], [4.585, 6.248, 13.338], [5.804, 9.42, 7.479], [5.242, 2.461, 10.608], [8.624, 3.911, 10.531], [8.168, 1.87, 7.029], [10.433, 1.669, 9.611], [9.794, 10.191, 6.906], [4.779, 5.546, 18.866], [7.51, 1.066, 12.941], [1.99, 9.964, 14.236], [0.265, 6.257, 5.786], [1.03, 7.616, 7.858], [5.348, 8.243, 6.411], [2.071, 10.156, 7.328], [5.714, 8.797, 8.983], [7.937, 3.423, 7.403], [9.974, 2.932, 10.515], [8.584, 0.428, 7.653], [2.591, 1.219, 10.633], [4.125, 3.567, 10.285], [0.871, 6.493, 11.942], [6.418, 3.913, 7.226], [10.377, 4.962, 6.692], [2.784, 7.264, 5.801], [3.993, 4.884, 11.216], [6.658, 3.328, 14.26], [7.694, 3.215, 11.69], [5.891, 3.46, 16.939], [0.256, 6.779, 9.023], [3.588, 5.655, 14.539], [4.75, 9.104, 15.585], [2.973, 2.084, 7.105], [9.498, 7.728, 9.416], [0.846, 8.879, 5.459], [2.395, 6.875, 12.31], [8.918, 4.305, 6.448], [9.504, 4.789, 16.854], [3.695, 0.309, 24.477], [10.314, 7.307, 23.014], [6.181, 2.057, 22.714], [8.793, 5.434, 20.279], [6.178, 5.556, 22.721], [1.199, 1.833, 13.639], [9.023, 6.317, 16.553], [2.665, 0.341, 17.012], [7.475, 0.234, 20.512], [7.602, 10.174, 17.942], [0.929, 9.055, 22.721], [2.315, 3.836, 20.588], [0.927, 5.558, 22.727], [3.388, 5.561, 20.359], [8.537, 3.506, 16.672], [2.402, 2.058, 24.106], [6.0, 0.449, 19.015], [8.943, 3.806, 24.482], [8.904, 2.062, 22.518], [5.153, 9.014, 18.966], [9.999, 0.366, 20.959], [3.657, 2.064, 22.522], [7.661, 7.498, 20.248], [10.314, 3.807, 23.011], [3.461, 2.158, 20.478], [1.833, 1.589, 19.519], [1.095, 3.62, 18.963], [8.776, 2.031, 20.419], [6.179, 9.056, 22.718], [2.106, 9.493, 19.541], [10.102, 3.777, 20.798], [3.655, 9.055, 22.525], [3.692, 3.806, 24.48], [8.901, 5.556, 22.525], [2.4, 5.556, 24.11], [3.741, 8.949, 20.462], [1.539, 8.464, 17.299], [8.832, 9.207, 20.39], [2.4, 9.055, 24.109], [8.537, 1.545, 17.145], [8.943, 0.31, 24.472], [8.942, 7.307, 24.484], [7.649, 9.055, 24.106], [10.137, 7.187, 20.704], [10.317, 0.307, 23.005], [6.502, 3.806, 24.531], [3.652, 5.556, 22.524], [7.651, 2.058, 24.102], [3.692, 7.306, 24.479], [5.067, 0.308, 23.007], [6.504, 0.309, 24.532], [1.252, 3.805, 24.538], [1.001, 0.191, 18.195], [7.649, 5.556, 24.109], [10.114, 9.183, 18.868], [6.102, 3.844, 19.073], [1.254, 0.308, 24.532], [1.252, 7.309, 24.541], [6.501, 7.307, 24.534], [0.276, 5.159, 12.617], [9.985, 1.934, 18.688], [4.689, 2.156, 18.895], [5.064, 3.806, 23.006], [8.903, 9.053, 22.523], [4.842, 3.824, 20.834], [2.45, 7.345, 20.653], [0.929, 2.059, 22.718], [5.064, 7.305, 23.008], [4.601, 0.347, 20.82], [6.112, 7.122, 19.058], [2.963, 6.906, 15.33], [4.922, 7.226, 20.861], [3.627, 1.579, 14.688], [0.257, 4.485, 15.879], [10.277, 0.636, 16.477], [2.462, 4.621, 14.011], [3.838, 1.999, 16.678], [7.336, 5.464, 18.79], [6.573, 9.624, 16.171], [2.369, 3.129, 17.491], [6.562, 0.612, 11.004], [1.084, 7.623, 19.138], [8.612, 7.506, 11.142], [0.673, 3.832, 14.045], [7.44, 9.009, 11.352], [4.522, 4.606, 15.345], [7.836, 0.626, 15.482], [1.824, 5.651, 18.946], [7.569, 3.802, 20.612], [2.828, 8.868, 15.779], [7.336, 2.117, 18.82], [6.708, 7.634, 17.164], [9.741, 0.252, 14.237], [10.279, 7.683, 12.238], [7.849, 8.267, 15.066]]}, "structure_after_r2SCAN": {"cell_angstrom": [10.5, 10.5, 30.0], "elements": "Si Si O O Si O O Si O Si Si Si O O O O Si Si O O O O Si O O O O O Si O Si O O O O O Si O Si O Si O O O O O O O O O Si O Si Si Si Si O Si O O O O O Si Si O O O O O O Si O Hf O Hf O O O O O O O O O Hf O Hf Hf O O O O O O Hf Hf O Hf Hf O O O O O O Hf Hf O Hf Hf Hf O O Hf O Hf O O Hf O Hf O O Hf Hf O Hf O O O O O O Hf O O O O Hf O Hf O O O O O O Zr O Zr O La Zr Zr Zr O O O O O Zr O O La O O", "tags": "01100001000110100010110101011010010101101011100000010111000111101101010122212111112121121221121211112112222111212221222222221211222111221122111111111111111111111111111", "positions_angstrom": [[4.136, 7.156, 6.658], [6.579, 3.783, 15.227], [6.169, 0.202, 16.677], [8.192, 3.64, 8.976], [0.783, 10.255, 6.31], [3.46, 0.611, 9.342], [5.888, 6.121, 8.876], [4.003, 6.29, 11.866], [10.328, 5.417, 8.255], [1.398, 2.364, 6.803], [1.23, 7.497, 6.229], [3.026, 0.602, 13.525], [9.739, 2.391, 13.489], [1.045, 3.868, 6.379], [2.737, 2.786, 10.568], [9.166, 0.664, 9.175], [3.33, 0.616, 7.734], [4.938, 7.411, 9.273], [4.558, 7.43, 10.828], [4.761, 0.127, 7.195], [10.597, 4.392, 18.132], [8.707, 5.443, 10.847], [5.347, 4.935, 7.854], [7.41, 5.148, 15.017], [4.253, 4.158, 8.764], [3.42, 0.485, 11.892], [7.31, 9.97, 7.411], [1.143, 6.389, 10.306], [8.233, 6.418, 15.569], [4.71, 5.647, 6.539], [8.196, 2.298, 12.998], [0.608, 2.029, 8.184], [0.932, 1.259, 5.674], [1.047, 0.788, 10.503], [3.703, 7.352, 8.217], [4.874, 6.108, 13.204], [5.804, 9.42, 7.479], [5.317, 2.411, 10.573], [8.714, 3.88, 10.492], [8.168, 1.87, 7.029], [10.448, 1.629, 9.604], [9.794, 10.191, 6.906], [5.511, 5.051, 18.526], [7.935, 0.769, 12.504], [2.504, 9.62, 13.996], [0.265, 6.257, 5.786], [1.03, 7.616, 7.858], [5.348, 8.243, 6.411], [2.071, 10.156, 7.328], [5.714, 8.797, 8.983], [7.937, 3.423, 7.403], [10.089, 2.951, 10.459], [8.584, 0.428, 7.653], [2.641, 1.18, 10.622], [4.203, 3.521, 10.275], [1.026, 6.52, 11.939], [6.418, 3.913, 7.226], [10.377, 4.962, 6.692], [2.784, 7.264, 5.801], [4.065, 4.876, 11.136], [7.109, 2.717, 14.132], [7.857, 3.2, 11.68], [6.412, 3.043, 16.666], [0.256, 6.779, 9.023], [4.038, 5.28, 14.38], [5.376, 8.686, 15.152], [2.973, 2.084, 7.105], [9.516, 7.713, 9.495], [0.846, 8.879, 5.459], [2.554, 6.857, 12.359], [8.918, 4.305, 6.448], [10.093, 4.27, 16.554], [4.502, -0.218, 24.117], [11.121, 6.78, 22.653], [6.988, 1.53, 22.353], [9.531, 4.925, 19.933], [6.985, 5.029, 22.36], [1.696, 1.534, 13.506], [9.597, 5.769, 16.146], [3.379, -0.132, 16.684], [8.238, -0.304, 20.121], [8.304, 9.673, 17.516], [1.736, 8.528, 22.361], [3.084, 3.329, 20.231], [1.734, 5.031, 22.366], [4.138, 5.056, 20.011], [9.132, 2.987, 16.397], [3.208, 1.531, 23.745], [6.728, -0.066, 18.651], [9.75, 3.279, 24.122], [9.711, 1.535, 22.158], [5.886, 8.496, 18.586], [10.77, -0.155, 20.597], [4.464, 1.537, 22.161], [8.421, 6.969, 19.879], [11.121, 3.28, 22.65], [4.188, 1.633, 20.129], [2.548, 1.096, 19.178], [1.816, 3.143, 18.636], [9.53, 1.5, 20.057], [6.986, 8.529, 22.358], [2.85, 9.003, 19.233], [10.88, 3.253, 20.43], [4.462, 8.528, 22.164], [4.499, 3.28, 24.12], [9.708, 5.029, 22.165], [3.207, 5.029, 23.75], [4.505, 8.441, 20.106], [2.192, 8.092, 17.005], [9.587, 8.673, 20.069], [3.207, 8.528, 23.748], [9.234, 0.986, 16.778], [9.75, -0.218, 24.112], [9.748, 6.78, 24.123], [8.456, 8.528, 23.746], [10.908, 6.684, 20.371], [11.124, -0.22, 22.645], [7.309, 3.279, 24.171], [4.459, 5.029, 22.163], [8.458, 1.531, 23.742], [4.498, 6.779, 24.118], [5.874, -0.22, 22.647], [7.311, -0.218, 24.171], [2.059, 3.278, 24.177], [1.701, -0.32, 17.863], [8.456, 5.028, 23.748], [10.827, 8.664, 18.537], [6.836, 3.326, 18.75], [2.061, -0.219, 24.171], [2.058, 6.782, 24.181], [7.308, 6.78, 24.174], [0.502, 5.154, 12.616], [10.688, 1.407, 18.321], [5.4, 1.621, 18.55], [5.87, 3.28, 22.646], [9.71, 8.526, 22.163], [5.612, 3.292, 20.48], [3.224, 6.839, 20.306], [1.736, 1.532, 22.358], [5.871, 6.778, 22.647], [5.374, -0.171, 20.458], [6.85, 6.606, 18.701], [3.504, 6.442, 15.343], [5.703, 6.721, 20.506], [4.26, 1.171, 14.365], [0.864, 3.959, 15.608], [10.957, 0.106, 16.124], [2.886, 4.353, 13.722], [4.554, 1.542, 16.386], [8.056, 4.944, 18.45], [7.22, 9.116, 15.768], [3.102, 2.656, 17.178], [6.187, 0.272, 11.224], [1.83, 7.137, 18.817], [8.691, 7.416, 11.254], [1.082, 3.573, 13.702], [7.324, 8.737, 11.354], [5.024, 4.159, 14.998], [8.514, 0.093, 15.072], [2.545, 5.155, 18.617], [8.345, 3.282, 20.268], [3.455, 8.466, 15.472], [8.042, 1.598, 18.477], [7.368, 7.14, 16.779], [10.383, -0.186, 13.807], [10.47, 7.749, 12.274], [8.386, 7.692, 14.587]]}, "run_times": ["melt and quench of 2 cells with the learned potential PET-MAD, 64 runs (167 atoms): 2,457 to 5,868 s each on 4 vCPUs (AMD EPYC, Intel Xeon).", "r²SCAN relaxation, 128 runs (167 atoms): 83 to 925 s each on 16 vCPUs (AMD EPYC, Intel Xeon).", "HSE06 single point, 4 runs (167 atoms): 431 to 597 s each on 16 vCPUs (AMD EPYC)."]}